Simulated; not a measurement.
{"material": "amorphous SiO₂/largely crystalline HfO₂ with an oxide layer of 75% Ra and 25% Y", "family": "dipole layers between amorphous silica and largely crystalline hafnia", "design": {"dopant": "Ra", "codopant": "Y", "share": 25}, "added_cations_1e14_per_cm2": {"Ra": 5.44, "Y": 1.81}, "method": "Learned potentials made this structure. NEP89 quenched the two films, and PET-MAD relaxed them, and then, with every mass set to 25 u, melted the middle of the stack at 5000 K, held it at 3200 K for 4.5 ps, cooled it to 1400 K in 9 ps and then to 100 K, and relaxed it. r²SCAN at 500 eV (PAW, Γ point, dipole correction) then relaxed it for up to 12 steps, towards 0.12 eV/Å. Atoms tagged 0 stayed where the potentials put them, and those tagged 2 moved as one body. The undoped stacks' and crystalline oxides' values were calculated beforehand in the DFT code, with the same PAW files. A threshold shift is the vacuum step of a blank, which is the same stack with a layer of HfO₂, less this stack's.", "check_against_measurements": "This method missed its check: for six elements, differences between mean shifts were 0.32 V off, where 0.25 was allowed and predicting no change gives 0.44. That supports a large change's direction, and not its size. The other quantities are unchecked. No measured shift was compared for Ra. Measured with Y alone, in other stacks: −0.14 V for 0.1 nm of its oxide, and −0.22 V for 0.7 nm (Zheng et al., IEEE Transactions on Electron Devices, 2022).", "limits": "There is no silicon channel, gate metal or fixed charge, and the layer was put at the interface by hand. The potentials have no explicit long-range electrostatics. PET-MAD's energies favour large dipoles more than r²SCAN's do, so it probably exaggerates differences between layers. The slab's free faces can set its gap. The melt's height is fixed by an assumed volume for each oxide, which the added thickness mostly repeats.", "note": "This is one small glass. Its step scatters from glass to glass by 0.6 to 1.2 V, depending on the layer, so only the mean of many is a prediction. A state's shares are as the DFT code divides it among the atoms, and another division would give other shares.", "zero_of_the_shifts": "The blank only adds HfO₂ to HfO₂, which should shift nothing, yet its vacuum step lies 0.26 ± 0.05 V from that of the stack with no layer, for an unknown cause. So the zero of these shifts is unsure by about that much, and those from the blank were mostly more negative than the measured ones.", "threshold_shift_of_all_cells_V": {"mean": -0.952, "standard_error": 0.089, "cells": 128, "mean_from_the_stack_with_no_layer": -0.687}, "r2SCAN": {"vacuum_step_hafnia_less_silica_eV": -0.162, "slab_gap_eV": 3.851, "highest_filled_state_shares": {"O": 0.95, "Si": 0.0, "Hf": 0.05, "Ra": 0.0, "Y": 0.0}, "lowest_empty_state_shares": {"O": 0.59, "Si": 0.04, "Hf": 0.19, "Ra": 0.16, "Y": 0.02}, "threshold_shift_V": -0.893, "largest_force_left_eV_per_angstrom": 0.234, "dopants": {"Ra": {"effective_coordination_number": 5.89, "oxygen_bond_angstrom": 2.788, "share_of_its_oxygens_on_Si": 0.21, "share_of_its_oxygens_on_Hf": 0.83}, "Y": {"effective_coordination_number": 5.02, "oxygen_bond_angstrom": 2.233, "share_of_its_oxygens_on_Si": 0.73, "share_of_its_oxygens_on_Hf": 0.27}}, "Si_O_Si_bridges": 44, "oxygens_on_one_Si": 8, "O_O_bonds": 0}, "structure_from_the_learned_potentials": {"cell_angstrom": [10.5, 10.5, 30.0], "elements": "O Si O O O Si Si Si Si O O Si O O Si O O Si O O O Si O O O O O Si Si Si O O O O O Si O Si O Si O O O Si Si O O O Si Si O O Si O Si O O O O O O Si O O Si O O O O O O Si Hf O O Hf O Hf O Hf O O Hf O Hf O O O O O Hf Hf Hf O O Hf O O O Hf O Hf O Hf O O O O Hf Hf Hf Hf O Hf O O O Hf O O O O O Hf O Hf O O O O Hf O O O O Hf O O O O O Hf O O O Ra O Ra O Ra O Ra O Ra Ra O O O O Y Y", "tags": "00010110100001111010110111100011010001011100000110011110100001100101011122221121112222111111222122112222111122111222211221212211111221112122221111111111111111111", "positions_angstrom": [[9.705, 2.914, 5.348], [5.353, 4.503, 6.759], [2.316, 9.972, 5.873], [6.34, 3.884, 10.734], [0.91, 6.389, 7.689], [9.044, 6.242, 12.001], [2.187, 10.161, 12.153], [0.956, 6.766, 6.09], [1.252, 7.325, 11.669], [6.154, 0.969, 7.955], [7.594, 1.298, 5.786], [10.492, 2.656, 8.499], [0.578, 3.699, 7.403], [7.326, 8.561, 10.373], [6.106, 2.255, 10.914], [2.024, 5.992, 12.25], [1.461, 7.334, 10.069], [9.18, 1.547, 6.125], [5.199, 9.853, 9.97], [6.654, 5.392, 6.38], [3.875, 4.28, 11.721], [10.399, 3.41, 12.697], [1.204, 1.643, 8.876], [8.404, 1.255, 15.454], [7.634, 6.376, 12.711], [3.768, 0.032, 12.573], [9.652, 4.784, 12.321], [7.882, 5.614, 7.385], [3.874, 9.891, 6.41], [2.011, 6.292, 8.874], [10.255, 7.338, 12.313], [6.316, 6.265, 9.913], [5.508, 2.968, 6.242], [5.979, 2.18, 12.489], [10.183, 0.298, 5.775], [0.75, 9.684, 6.338], [4.953, 0.424, 5.707], [7.688, 7.188, 9.653], [9.308, 1.839, 7.723], [5.072, 10.093, 13.499], [9.891, 0.368, 10.179], [4.651, 8.846, 14.412], [0.666, 5.363, 5.266], [6.073, 1.426, 6.389], [3.725, 6.947, 6.572], [9.153, 5.271, 6.541], [5.13, 4.514, 8.38], [2.142, 4.915, 9.734], [2.387, 4.608, 11.337], [10.303, 4.247, 6.082], [4.221, 5.457, 6.114], [9.744, 3.015, 9.893], [0.832, 0.132, 9.358], [7.506, 1.544, 10.452], [6.324, 4.732, 9.388], [3.804, 10.355, 7.974], [1.331, 3.446, 11.843], [2.442, 7.147, 5.636], [4.506, 8.368, 6.335], [0.769, 9.697, 7.972], [0.193, 8.203, 5.872], [5.902, 8.961, 11.105], [6.296, 9.853, 12.446], [7.91, 7.113, 8.036], [4.909, 0.551, 8.923], [2.048, 8.512, 12.489], [7.689, 4.542, 8.606], [4.852, 1.839, 9.954], [3.37, 6.848, 8.168], [1.897, 10.192, 10.523], [8.91, 6.43, 10.371], [9.101, 1.716, 10.677], [0.891, 6.483, 24.295], [0.883, 2.48, 22.727], [0.891, 5.006, 22.911], [4.389, 1.229, 24.307], [9.75, 9.167, 20.918], [2.617, 1.204, 18.197], [2.641, 5.332, 24.727], [0.776, 2.486, 20.604], [3.89, 2.91, 18.941], [7.994, 3.838, 18.953], [6.138, 3.892, 23.201], [6.141, 0.08, 24.734], [0.887, 1.225, 24.307], [7.887, 10.259, 22.913], [8.05, 9.668, 18.145], [3.118, 5.493, 18.995], [3.953, 8.21, 18.652], [1.926, 8.186, 15.921], [7.158, 1.967, 14.149], [6.973, 5.59, 19.276], [7.889, 6.481, 24.298], [4.386, 7.729, 22.72], [0.889, 10.261, 22.906], [2.455, 7.232, 17.587], [2.638, 2.522, 24.682], [7.884, 2.482, 22.722], [6.143, 9.036, 20.867], [5.417, 5.156, 15.81], [6.142, 7.772, 24.675], [7.888, 1.23, 24.306], [4.39, 10.257, 22.918], [2.639, 3.89, 23.206], [1.08, 3.282, 18.811], [1.05, 10.453, 18.137], [2.432, 3.873, 21.152], [4.209, 3.797, 16.398], [6.139, 9.144, 23.203], [9.638, 9.146, 23.192], [2.566, 4.123, 17.609], [4.471, 8.029, 20.538], [2.019, 2.324, 16.647], [4.39, 6.476, 24.302], [2.633, 7.774, 24.672], [9.631, 2.526, 24.683], [7.885, 7.732, 22.713], [1.034, 9.656, 20.033], [5.246, 6.168, 20.26], [9.64, 5.337, 24.725], [4.388, 5.005, 22.912], [6.187, 3.84, 20.888], [9.639, 7.777, 24.662], [4.162, 4.316, 20.356], [4.386, 2.478, 22.722], [2.638, 9.143, 23.198], [2.657, 8.888, 21.038], [1.372, 5.537, 16.941], [9.691, 3.781, 21.127], [2.059, 0.956, 20.235], [7.945, 9.754, 20.041], [9.64, 0.082, 24.723], [6.139, 5.33, 24.726], [9.636, 1.307, 20.229], [6.734, 3.598, 15.107], [8.012, 2.626, 20.596], [2.634, 0.08, 24.726], [7.001, 1.042, 19.998], [7.888, 5.009, 22.91], [0.891, 7.731, 22.709], [6.136, 2.523, 24.676], [9.637, 3.894, 23.206], [8.114, 7.049, 19.561], [4.981, 7.767, 11.656], [9.308, 2.188, 12.261], [10.45, 6.3, 20.481], [5.614, 0.716, 14.593], [9.789, 3.56, 16.582], [1.092, 7.973, 18.899], [2.946, 2.422, 14.081], [0.247, 3.279, 14.235], [5.768, 8.808, 16.867], [4.072, 6.639, 16.352], [10.143, 9.698, 16.108], [6.137, 1.948, 17.606], [1.305, 0.538, 13.109], [4.202, 0.353, 17.532], [4.712, 5.732, 14.05], [6.587, 5.765, 17.337], [5.604, 5.764, 12.129], [3.168, 7.327, 14.339]]}, "structure_after_r2SCAN": {"cell_angstrom": [10.5, 10.5, 30.0], "elements": "O Si O O O Si Si Si Si O O Si O O Si O O Si O O O Si O O O O O Si Si Si O O O O O Si O Si O Si O O O Si Si O O O Si Si O O Si O Si O O O O O O Si O O Si O O O O O O Si Hf O O Hf O Hf O Hf O O Hf O Hf O O O O O Hf Hf Hf O O Hf O O O Hf O Hf O Hf O O O O Hf Hf Hf Hf O Hf O O O Hf O O O O O Hf O Hf O O O O Hf O O O O Hf O O O O O Hf O O O Ra O Ra O Ra O Ra O Ra Ra O O O O Y Y", "tags": "00010110100001111010110111100011010001011100000110011110100001100101011122221121112222111111222122112222111122111222211221212211111221112122221111111111111111111", "positions_angstrom": [[9.705, 2.914, 5.348], [5.353, 4.503, 6.759], [2.316, 9.972, 5.873], [6.352, 3.869, 10.741], [0.91, 6.389, 7.689], [9.036, 6.206, 11.953], [2.092, 10.087, 12.143], [0.956, 6.766, 6.09], [1.235, 7.276, 11.644], [6.154, 0.969, 7.955], [7.594, 1.298, 5.786], [10.492, 2.656, 8.499], [0.578, 3.699, 7.403], [7.305, 8.557, 10.387], [6.109, 2.244, 10.918], [1.978, 5.929, 12.219], [1.456, 7.324, 10.047], [9.18, 1.547, 6.125], [5.204, 9.853, 9.959], [6.654, 5.392, 6.38], [3.889, 4.29, 11.664], [10.39, 3.397, 12.661], [1.204, 1.643, 8.876], [8.213, 1.085, 15.416], [7.64, 6.369, 12.686], [3.654, -0.003, 12.544], [9.634, 4.742, 12.196], [7.882, 5.614, 7.385], [3.874, 9.891, 6.41], [2.011, 6.292, 8.874], [10.239, 7.295, 12.269], [6.311, 6.252, 9.912], [5.508, 2.968, 6.242], [5.969, 2.133, 12.487], [10.183, 0.298, 5.775], [0.75, 9.684, 6.338], [4.953, 0.424, 5.707], [7.666, 7.189, 9.654], [9.308, 1.839, 7.723], [4.882, 9.97, 13.498], [9.861, 0.362, 10.121], [4.438, 8.689, 14.342], [0.666, 5.363, 5.266], [6.073, 1.426, 6.389], [3.725, 6.947, 6.572], [9.153, 5.271, 6.541], [5.13, 4.514, 8.38], [2.129, 4.901, 9.709], [2.382, 4.559, 11.314], [10.303, 4.247, 6.082], [4.221, 5.457, 6.114], [9.725, 3.021, 9.864], [0.815, 0.13, 9.356], [7.504, 1.539, 10.439], [6.324, 4.722, 9.403], [3.804, 10.355, 7.974], [1.34, 3.398, 11.819], [2.442, 7.147, 5.636], [4.506, 8.368, 6.335], [0.769, 9.697, 7.972], [0.193, 8.203, 5.872], [5.861, 8.932, 11.104], [6.168, 9.785, 12.489], [7.91, 7.113, 8.036], [4.909, 0.551, 8.923], [2.037, 8.441, 12.45], [7.689, 4.542, 8.606], [4.852, 1.837, 9.948], [3.37, 6.848, 8.168], [1.863, 10.155, 10.501], [8.903, 6.43, 10.33], [9.101, 1.712, 10.663], [0.497, 6.148, 24.298], [0.488, 2.146, 22.729], [0.496, 4.671, 22.914], [3.995, 0.894, 24.31], [9.365, 8.811, 20.916], [2.271, 0.966, 18.169], [2.246, 4.998, 24.73], [0.497, 2.276, 20.607], [3.554, 2.689, 18.924], [7.644, 3.358, 18.994], [5.744, 3.557, 23.204], [5.746, -0.254, 24.736], [0.493, 0.891, 24.309], [7.492, 9.925, 22.915], [7.751, 9.021, 18.1], [2.715, 5.286, 19.103], [3.59, 7.961, 18.654], [1.628, 7.992, 15.885], [6.875, 1.825, 14.262], [6.672, 5.148, 19.479], [7.495, 6.147, 24.3], [3.991, 7.395, 22.722], [0.495, 9.926, 22.908], [2.066, 7.055, 17.576], [2.243, 2.188, 24.684], [7.49, 2.148, 22.724], [5.664, 8.646, 20.881], [5.128, 4.962, 15.93], [5.747, 7.437, 24.677], [7.494, 0.896, 24.308], [3.996, 9.922, 22.921], [2.245, 3.556, 23.208], [0.698, 3.152, 18.836], [0.684, 10.267, 18.118], [2.08, 3.619, 21.174], [3.849, 3.629, 16.375], [5.744, 8.809, 23.205], [9.244, 8.812, 23.194], [2.218, 3.929, 17.648], [4.006, 7.672, 20.531], [1.661, 2.155, 16.677], [3.995, 6.142, 24.305], [2.238, 7.44, 24.675], [9.237, 2.192, 24.686], [7.49, 7.397, 22.715], [0.6, 9.504, 20.019], [4.913, 5.835, 20.297], [9.246, 5.002, 24.728], [3.994, 4.671, 22.914], [5.837, 3.496, 20.881], [9.245, 7.443, 24.665], [3.822, 4.027, 20.383], [3.991, 2.144, 22.725], [2.243, 8.808, 23.2], [2.211, 8.594, 21.032], [1.064, 5.348, 16.934], [9.319, 3.459, 21.136], [1.772, 0.733, 20.213], [7.554, 8.912, 19.994], [9.246, -0.252, 24.726], [5.745, 4.996, 24.728], [9.519, 0.962, 20.312], [6.482, 3.431, 15.265], [7.776, 2.076, 20.596], [2.24, -0.254, 24.729], [6.908, 0.45, 19.94], [7.494, 4.675, 22.912], [0.497, 7.397, 22.711], [5.742, 2.188, 24.679], [9.243, 3.559, 23.209], [7.736, 6.711, 19.792], [4.948, 7.712, 11.576], [9.372, 2.149, 12.212], [10.356, 5.942, 20.472], [5.337, 0.59, 14.631], [9.489, 3.302, 16.576], [0.683, 7.812, 18.835], [2.713, 2.257, 14.176], [0.187, 3.34, 14.206], [5.384, 8.578, 16.887], [3.739, 6.424, 16.373], [9.723, 9.346, 16.216], [5.839, 1.673, 17.683], [1.147, 0.41, 13.07], [3.822, 0.119, 17.475], [4.695, 5.688, 14.119], [6.187, 5.41, 17.581], [5.571, 5.754, 12.199], [2.959, 7.155, 14.385]]}, "run_times": ["melt and quench of 2 cells with the learned potential PET-MAD, 64 runs (161 atoms): 4,298 to 8,013 s each on 4 vCPUs (AMD EPYC).", "r²SCAN relaxation, 128 runs (161 atoms): 317 to 2,439 s each on 16 vCPUs (AMD EPYC, Intel Xeon).", "HSE06 single point, 4 runs (161 atoms): 705 to 939 s each on 16 vCPUs (AMD EPYC, Intel Xeon)."]}